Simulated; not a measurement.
{"material": "amorphous Si₁₁Se₈₁Te₈", "family": "infrared chalcogenide glasses", "design": {"base": "Se", "second": "Te", "second_percent": 8, "third": "Si", "third_percent": 11, "fourth": null, "fourth_percent": 0}, "nominal_atomic_percent": {"Se": 81.0, "Si": 11.0, "Te": 8.0}, "method": "One cell of this glass, which learned potentials quenched from the melt and DFT then relaxed. One cell's values scatter about the glass's. The melts were cooled under a load, which was chosen to bring six trial glasses near their measured densities. So fast a quench leaves more disorder than a real glass has, and the composition may really crystallise or unmix. VASP then calculated the cells in r²SCAN+rVV10 at one k-point, without spin. A cell counts as relaxed if no force is over 0.15 eV/Å. A learned potential proposes how the ions follow a strain or a field, and directions in which it slides are pinned. That can leave one cell's modulus a fifth too high. The moduli are Voigt's averages, an upper bound. Neighbours are counted within 0.4 Å of the sum of their covalent radii but not across four-membered rings, and their means are over the atoms. The mean bond length averages each kind of bond's median. The formation energy is from the elements' crystals and molecules, whose runs had their own cutoff and k-meshes, with no correction. The electrons' responses are plain r²SCAN's. The spectrum is of independent electrons on a finer mesh, with the empty bands raised by HSE06's shift. Tauc's line is fitted where α is 100,000 to 400,000 per cm. The index is at 1550 nm, from that spectrum alone. The index leaves out the defects' absorption, below the Tauc gap or under 0.25 eV in r²SCAN. A nearly gapless cell's index can be a fifth from the others'.", "check_against_measurements": {"summary": "Against measurements on chalcogenide films and glasses, this method's mean error, and its root-mean-square error in a change, were: density 3% low and 4% (32 cases, and 1 with no value); Young's modulus 14% low and 20% (32 cases); index 7% high and 11% (18 cases); dielectric constant κ 4% high and 24% (8 cases, and 2 with no value); Tauc gap 22% low and 29% (27 cases). Over amorphous materials of all sorts, they were 1% high and 2% for 50 bond lengths, and 1% high and 13% for 53 coordination numbers. Between like materials the Tauc gap did no better than predicting no change. There were too few cases to judge dielectric constant κ. No formation energy or thermal conductivity was compared.", "properties": {"density": {"bar": "met", "least_change_taken_as_resolved": "10%"}, "Young's modulus": {"bar": "missed, with an error in a change of 20%, against a bar of 13% and 44% for predicting no change", "least_change_taken_as_resolved": "22%"}, "refractive index": {"bar": "missed, with an error in a change of 11%, against a bar of 3.5% and 22% for predicting no change", "least_change_taken_as_resolved": "13%"}, "mean bond length": {"bar": "missed, with an error in a change of 2.7% among films, against a bar of 2% and 22% for predicting no change", "least_change_taken_as_resolved": "4%"}, "mean coordination number": {"bar": "missed, with an error in a change of 13% (15% among films), against a bar of 10% and 69% for predicting no change", "least_change_taken_as_resolved": "17%"}}, "failed": {"Tauc gap, between like materials": "an error in a change of 29%, against a bar of 9% and 24% for predicting no change"}}, "atoms_in_the_cell": {"Se": 81, "Si": 11, "Te": 8}, "density_g_per_cm3": 4.043, "youngs_modulus_gpa": 11.437, "mean_coordination": 2.24, "mean_bond_length_angstrom": 2.368, "formation_energy_ev_per_atom": -0.064, "static_dielectric_constant": 8.462, "refractive_index": 2.566, "tauc_gap_ev": 1.385, "bulk_modulus_gpa": 9.688, "shear_modulus_gpa": 4.388, "electronic_dielectric_constant": 6.567, "hse06_gap_between_levels_at_gamma_ev": 1.704, "failures": [], "structure_from_the_learned_potential": {"cubic_cell_side_angstrom": 14.566, "positions_angstrom": {"Se": [[10.16, 4.018, 4.763], [5.926, 12.37, 8.831], [8.797, 4.633, 10.059], [7.176, 7.878, 9.918], [3.019, 2.899, 3.359], [5.15, 6.717, 13.818], [13.292, 2.886, 12.725], [0.93, 5.896, 4.133], [14.393, 6.026, 14.318], [8.669, 9.115, 5.216], [2.546, 3.948, 13.076], [8.017, 11.251, 5.918], [10.377, 8.693, 8.356], [1.469, 4.91, 11.236], [11.825, 6.073, 2.27], [4.167, 13.672, 3.196], [6.313, 8.043, 3.057], [5.678, 10.322, 2.708], [13.088, 12.302, 13.718], [2.095, 7.949, 7.134], [8.781, 7.966, 0.251], [0.403, 14.217, 2.257], [7.941, 1.859, 14.23], [5.894, 2.72, 13.55], [11.523, 3.55, 14.154], [0.468, 2.308, 5.806], [14.302, 7.909, 10.434], [11.563, 11.394, 6.033], [4.968, 5.191, 1.088], [10.602, 12.598, 2.865], [9.924, 5.823, 6.228], [13.853, 7.636, 8.14], [2.468, 13.328, 1.585], [7.288, 0.472, 5.843], [5.273, 4.623, 10.167], [6.87, 1.355, 9.312], [8.558, 13.838, 2.612], [3.319, 8.141, 11.25], [5.66, 0.644, 2.247], [11.49, 10.557, 9.361], [4.0, 1.131, 6.599], [3.342, 4.614, 6.75], [6.842, 10.474, 7.893], [11.708, 14.155, 13.816], [9.245, 1.504, 12.274], [10.323, 10.61, 11.337], [4.407, 6.696, 2.786], [4.304, 8.089, 6.152], [13.961, 2.076, 9.417], [4.075, 1.201, 14.141], [9.827, 4.853, 2.612], [7.14, 12.552, 10.915], [1.801, 11.112, 12.267], [7.568, 6.105, 6.472], [1.54, 8.349, 3.953], [10.165, 2.321, 7.683], [12.773, 14.51, 6.551], [5.352, 2.676, 3.427], [2.748, 14.206, 9.719], [9.596, 13.479, 8.358], [1.571, 8.608, 1.652], [4.693, 11.36, 13.784], [9.862, 13.846, 12.189], [6.932, 3.876, 6.771], [1.155, 13.513, 8.094], [12.361, 0.488, 10.219], [11.638, 9.343, 12.865], [4.256, 10.423, 6.09], [12.572, 6.048, 10.9], [0.013, 1.383, 0.742], [0.366, 11.088, 6.223], [8.917, 0.946, 4.152], [2.694, 1.696, 12.3], [5.549, 13.166, 12.524], [14.198, 3.208, 2.277], [13.533, 11.062, 2.801], [7.239, 5.812, 13.167], [14.264, 5.345, 7.659], [10.061, 9.162, 1.783], [6.573, 11.136, 0.742], [12.438, 8.143, 5.113]], "Si": [[2.712, 2.706, 5.621], [13.246, 10.277, 4.932], [11.301, 0.402, 8.222], [10.752, 9.288, 6.189], [6.993, 3.624, 9.049], [8.465, 0.808, 7.766], [14.003, 5.021, 12.285], [7.058, 5.851, 10.885], [12.996, 4.638, 0.951], [0.038, 0.878, 7.578], [1.485, 5.878, 6.315]], "Te": [[10.547, 7.097, 13.094], [13.613, 8.958, 1.321], [3.138, 2.002, 8.869], [1.921, 9.829, 9.927], [2.315, 11.131, 4.535], [0.564, 13.286, 12.348], [5.641, 9.174, 11.534], [10.391, 11.454, 0.632]]}}, "structure_relaxed_by_dft": {"cubic_cell_side_angstrom": 14.695, "positions_angstrom": {"Se": [[10.414, 4.076, 4.923], [5.957, 12.376, 8.907], [8.85, 4.698, 10.19], [7.025, 7.859, 9.917], [3.146, 3.152, 3.425], [5.073, 6.766, 13.852], [13.38, 2.905, 12.797], [0.888, 5.875, 4.264], [14.544, 5.995, 14.488], [8.744, 9.302, 5.144], [2.587, 3.926, 13.156], [8.089, 11.367, 5.981], [10.367, 8.782, 8.344], [1.506, 4.976, 11.368], [11.995, 6.111, 2.298], [4.069, 13.725, 3.246], [6.343, 8.264, 3.032], [5.759, 10.524, 2.638], [13.191, 12.532, 13.883], [2.011, 8.017, 7.259], [8.909, 8.045, 0.358], [0.342, 14.276, 2.235], [8.015, 1.717, 14.378], [5.97, 2.669, 13.854], [11.65, 3.58, 14.273], [0.538, 2.296, 5.852], [14.253, 7.876, 10.504], [11.673, 11.482, 6.105], [4.949, 5.363, 1.094], [10.614, 12.721, 2.903], [10.125, 5.853, 6.437], [13.8, 7.611, 8.208], [2.407, 13.412, 1.574], [7.437, 0.638, 5.939], [5.345, 4.493, 10.38], [7.02, 1.351, 9.379], [8.499, 13.869, 2.767], [3.223, 8.378, 11.159], [5.526, 0.548, 2.193], [11.546, 10.602, 9.391], [4.168, 1.3, 6.592], [3.32, 4.699, 6.904], [6.936, 10.522, 7.947], [11.797, 14.367, 13.922], [9.304, 1.507, 12.378], [10.384, 10.674, 11.37], [4.41, 6.944, 2.724], [4.234, 8.146, 6.286], [14.263, 1.931, 9.542], [4.092, 1.16, 14.196], [10.027, 4.878, 2.767], [7.246, 12.655, 10.958], [1.8, 11.292, 12.447], [7.778, 6.188, 6.6], [1.512, 8.307, 3.995], [10.376, 2.352, 7.835], [12.951, 14.666, 6.606], [5.411, 2.507, 3.5], [2.938, 14.276, 9.673], [9.772, 13.627, 8.416], [1.532, 8.567, 1.686], [4.787, 11.562, 13.809], [10.009, 14.002, 12.254], [7.026, 3.992, 6.897], [1.375, 13.617, 8.006], [12.598, 0.39, 10.298], [11.7, 9.47, 12.951], [4.185, 10.477, 6.137], [12.695, 6.091, 11.093], [0.01, 1.38, 0.781], [0.315, 11.201, 6.193], [8.898, 1.023, 4.099], [2.76, 1.695, 12.301], [5.67, 13.347, 12.543], [14.272, 3.177, 2.327], [13.629, 11.109, 2.777], [7.256, 6.029, 13.284], [14.321, 5.35, 7.738], [10.261, 9.247, 1.827], [6.684, 11.324, 0.651], [12.481, 8.229, 5.094]], "Si": [[2.771, 2.822, 5.683], [13.31, 10.363, 4.928], [11.504, 0.409, 8.316], [10.803, 9.388, 6.192], [7.088, 3.632, 9.17], [8.661, 0.85, 7.849], [14.178, 5.02, 12.439], [7.059, 5.868, 11.012], [13.121, 4.627, 0.987], [0.136, 0.833, 7.615], [1.444, 5.936, 6.46]], "Te": [[10.672, 7.205, 13.338], [13.693, 8.97, 1.363], [3.27, 1.987, 8.924], [1.888, 10.215, 10.024], [2.279, 11.115, 4.534], [0.626, 13.48, 12.589], [5.613, 9.231, 11.544], [10.466, 11.564, 0.681]]}}, "run_times": ["melt and quench on a learned NEP in LAMMPS, and an anneal on PET-MAD-S 1.6, 6 runs (100 atoms): 1,040 to 2,005 s each on 4 vCPUs (AMD EPYC).", "r²SCAN+rVV10 relaxation in VASP, 6 runs (100 atoms): 556 to 3,634 s each on 16 vCPUs (AMD EPYC).", "r²SCAN response to a field in VASP, 4 runs (100 atoms): 1,322 to 3,243 s each on 16 vCPUs (AMD EPYC, Intel Xeon).", "r²SCAN+rVV10 force constants in VASP, 4 runs (100 atoms): 543 to 1,061 s each on 16 vCPUs (AMD EPYC).", "r²SCAN+rVV10 elastic constants in VASP, 6 runs (100 atoms): 719 to 1,521 s each on 16 vCPUs (AMD EPYC).", "HSE06 levels in VASP, 4 runs (100 atoms): 163 to 266 s each on 16 vCPUs (AMD EPYC).", "r²SCAN optical spectrum in VASP, 4 runs (100 atoms): 504 to 692 s each on 16 vCPUs (AMD EPYC, Intel Xeon)."]}